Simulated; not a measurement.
{"property": "binding of a point defect to a dislocation", "host": "GaAs", "host_structure": "zinc-blende", "dislocation": "90° Shockley partial", "burgers_vector": "1/6⟨112⟩, 2.31 Å long", "line": "⟨110⟩", "glide_plane": "{111}", "core": "As core", "form": "glide set, with the double-period reconstruction", "defect": "P in place of Ga", "series": ["Substitutes for Ga, and its vacancy, at the 90° Shockley partial (As core; double period) in GaAs, by defect", "P in place of Ga at the dislocations of GaAs, by dislocation"], "definition": "The defect's energy in the perfect crystal less that at its best place found at the core, each over the same cell without it, so that a positive value means attraction. The defect is defined by the atoms added and removed, and may take any shape. The main value has the Fermi level at the middle of each method's own gap, and on each side the charge that HSE06 makes stable there, among those found. The cores' own bands keep their filling. The guest has left its site and is bonded to Ga, as when it changes places with a neighbour, both at the core and in the perfect crystal. No start had the guest and that neighbour far apart, which may be lower still.", "cell": "A periodic cell of 576 atoms, 16.0 Å long along the line, has two straight dislocations of opposite sign, joined by a ribbon of intrinsic stacking fault. Each lies 20 Å from the nearest other, and the cell was strained to cancel its mean stress, except along the line. The two cores are chemically unlike, and can carry opposite charges, which shifts each one's electrostatic potential. One dislocation takes the defect.", "method": "Plane-wave PAW DFT in our DFT code, at 0 K, with no vibrations or spin–orbit coupling. Every run has a cutoff of 330 eV (the middle of its fade, and below the program's default for many elements), with our DFT code's larger frozen core for As, and Gaussian smearing of 0.01 eV. r²SCAN relaxed the structures, at its own lattice. The values in HSE06 and a dielectric-dependent r²SCAN hybrid (8.6% exact exchange, which is 1/ε∞ in r²SCAN) are single points on those. Each supercell's energy follows our DFT code's search for lower electronic states, magnetic ones included. The reference is a perfect supercell of 576 atoms with the same length along the line. Forces are under 0.02 eV/Å, at the k-point (¼, ¼, ¼). Charged cells have Kumagai and Oba's correction, with r²SCAN's static permittivity (a mean of 13.7), and the two cells are aligned by the potential at the atoms farthest from the cores. A charge counts only where our own test finds its carriers bound to the defect, and not spread through the cell or along a core. A carrier that only a hybrid's own relaxation would trap is missed.", "search": "At the core the learned potential PET-MAD made 113 relaxations, from unlike sites and from random leaps. At each charge of the main search another learned potential relaxed 65 starts. DFT relaxed 82 structures: the lowest of those and some sites picked for their strain or bonding, and at other charges its own lowest and some with a bond opened, and some for their likeness to the crystal's best, and some in which the guest had changed places with a neighbour, on selected bonds only. The perfect crystal was searched likewise, with 17 in DFT, some from such a change of places.", "known_errors": "This kind of calculation missed its small check against measurements. In Si, r²SCAN binds neutral O 44% and neutral B 90% more strongly than measured, and neutral Au 53% more weakly, though measurements average over sites. A weaker check of sites, mostly against images of nitride alloys, passed with 9 of 10: in eight cases in GaN, AlN and diamond (four from one experiment) r²SCAN puts the solute on the observed side of the core, as its size alone would, and in GaN it picks the dislocation that gathers more Al, but not the one that gathers more Mg. Binding energies in other hosts, and the charge levels, are unchecked. In 15 repeats, a cell with 1.8 times the atoms changed r²SCAN's binding by 0.025 eV (3%) on average, and by up to 0.08 eV (20%) for a charged dopant in GaAs. In 5, a longer line changed it by 0.016 eV (1%) on average. In 29 random cases, two searches from different seeds, one twice as wide and neither with exchanges of atoms, gave main values within 0.05 eV in 25. For a vacancy and an interstitial in SiC they differed by 0.6 and 0.7 eV (19 and 66%). In 6 cases the energy at some charge differed by over 0.1 eV, so the other charges and the levels are less sure. On 67 bindings in 14 semiconductors, r²SCAN in VASP differed by 0.024 eV (2%) on average, and at most by 0.18 eV (43%), for Cu in InP. That leaves out five in which VASP ended in another spin state, and those in which it gave no value. In 58 tests of r²SCAN, PBEsol and RPBE on small cells, these settings gave forces within 0.5% of those at 600 eV with the default cores.", "doubts": ["A charged defect's binding here includes the electrostatic potential of a charged line, which depends on the distance to the other core, and in a real crystal on its screening.", "Some of these results are doubtful; see the notes after them."], "charge": {"at_the_core": -2, "in_the_perfect_crystal": 1}, "binding_energy_eV": {"r²SCAN": 1.61, "HSE06": 1.55, "dielectric-dependent r²SCAN hybrid": 1.67}, "agreement": "All find attraction. They span 0.12 eV, or 7% of their mean size.", "by_charge": {"+2": {"r²SCAN at the core": "4 As at 2.33–2.38 Å, 0.0 μB, but not stable while the clean core is neutral, so the core itself may hold these carriers", "r²SCAN in the perfect crystal": "1 As + 3 Ga at 2.40–2.45 Å, 0.0 μB"}, "+1": {"r²SCAN at the core": "4 As at 2.35–2.58 Å, 1.0 μB, and metastable, as freeing carriers to a band gains 0.77 eV", "r²SCAN in the perfect crystal": "3 Ga + 1 As at 2.40–2.50 Å, 1.0 μB"}, "0": {"r²SCAN at the core": "3 Ga + 1 As at 2.37–2.44 Å, 0.0 μB", "r²SCAN in the perfect crystal": "3 Ga + 1 As at 2.36–2.58 Å, 0.0 μB", "binding_eV": {"r²SCAN": 1.02, "HSE06": 1.02}}, "−1": {"r²SCAN at the core": "3 Ga + 1 As at 2.37–2.44 Å, 1.0 μB", "r²SCAN in the perfect crystal": "3 As at 2.41–2.43 Å, 1.0 μB, and metastable, as freeing carriers to a band gains 0.85 eV"}, "−2": {"r²SCAN at the core": "3 Ga + 1 As at 2.35–2.44 Å, 0.0 μB", "r²SCAN in the perfect crystal": "leaves electrons in a band"}, "−3": {"r²SCAN at the core": "3 Ga + 1 As at 2.34–2.48 Å, 1.0 μB, but not stable while the clean core is neutral, so the core itself may hold these carriers", "r²SCAN in the perfect crystal": "not calculated"}}, "charge_levels": {"about": "Transitions between the charges that count, in eV above the perfect crystal's valence edge, so with no shallow, hydrogen-like ones. HSE06 has only the charges that r²SCAN makes stable, or nearly so, in or near its gap, at the core or in the crystal. The core's are given only within the window in which the clean core stays neutral, as judged by the clean array's bands and by opening a bond to trap two carriers. Here it's narrowed by a deeper trap, which separate runs found by relaxing a guest's charged form without the guest.", "r²SCAN": {"crystal's_gap": 0.96, "in_the_perfect_crystal": {"+2/+1": 0.16, "+1/0": 0.54}, "window": [0.2, 0.51], "at_the_core": "none found", "binding_eV_with_the_Fermi_level_at_the_window's_ends": [0.78, 1.71]}, "HSE06": {"crystal's_gap": 1.36, "in_the_perfect_crystal": {"+2/+1": 0.44, "+1/0": 0.78}, "window": [0.25, 0.78], "at_the_core": {"0/−2": 0.37}, "binding_eV_with_the_Fermi_level_at_the_window's_ends": [0.3, 1.85]}}, "by_place": {"about": "r²SCAN's binding at each unlike place that it relaxed, with the charge 0 there and in the perfect crystal. In the crystal the guest has changed places with a neighbour, so a place where it has kept its site is omitted, unless that is the best. Where the guest has left its site, x and y are its own, and the volume is that site's.", "columns": ["x from the core's middle (Å)", "y", "the clean site's volume (% over the crystal's)", "nearest atoms", "binding (eV)"], "rows": [[3.3, -0.3, 3.0, "3 Ga + 1 As at 2.37–2.44 Å", 1.02], [2.8, -0.5, 5.8, "2 As + 2 Ga at 2.37–2.77 Å", 1.01], [-0.5, -0.6, 3.0, "2 As + 2 Ga at 2.37–2.44 Å", 0.67], [-0.7, 0.7, 3.0, "3 As + 1 Ga at 2.26–2.70 Å", 0.29]]}, "structures_in_r²SCAN": {"about": "Of the main states. Atoms are given in Å from the guest, with z along the line, and at the core y normal to {111}. The crystal's nearest neighbours are 2.45 Å apart. A Löwdin charge depends on its basis, and suits only a comparison of the two places.", "clean_core": {"period_ang": 8.02, "in_8.02_ang_of_line": {"rings_of_3_4_5_or_7_atoms": {"5": 4, "7": 8}, "atoms_without_their_four_usual_neighbours": {"As bonded to 1 As and 3 Ga": 4}}, "shortest_and_longest_bonds_ang": {"Ga–As": [2.39, 2.58], "As–As": [2.51, 2.51]}, "least_and_greatest_bond_angle_deg": [94, 133]}, "at_the_core": {"ang_from_the_core's_middle": 3.3, "side": "level with its middle", "clean_site's_Voronoi_volume_percent_over_the_crystal's": 3.0, "clean_site's_neighbours": {"As": 4}, "electron's_potential_energy_at_the_clean_site_over_the_far_atoms'_eV": -0.47, "nearest_atoms": "3 Ga + 1 As at 2.35–2.44 Å", "ang_off_its_site": 3.93, "host_atoms_that_moved_over_0.3_bonds": 5, "Lowdin_charge_e": -0.02, "moment_added_to_the_cell_muB": 0.0, "charge_correction_eV": 0.2, "shape": "The guest has left its site and is bonded to Ga, as when it changes places with a neighbour. The clean site is the one that it has left.", "atoms": ["P 0.00 0.00 0.00", "Ga 1.05 0.84 1.93", "Ga 1.09 0.82 -1.92", "Ga 0.20 -2.43 0.02", "As -2.38 0.53 -0.10", "As -2.35 -0.25 -2.45", "As -0.14 -0.24 -3.72", "As -2.05 -3.28 0.12", "As 0.62 3.28 1.98", "As 0.59 3.24 -2.06", "As 0.00 -0.06 3.89", "As 3.37 -0.01 1.96", "As 3.39 -0.03 -2.02", "Ga -0.58 4.05 -0.04", "As 1.38 -3.31 1.97", "As 1.38 -3.37 -1.95", "As -2.89 3.08 -0.08"]}, "in_the_perfect_crystal": {"nearest_atoms": "3 Ga + 1 As at 2.40–2.50 Å", "ang_off_its_site": 2.56, "host_atoms_that_moved_over_0.3_bonds": 1, "Lowdin_charge_e": -0.03, "moment_added_to_the_cell_muB": 1.0, "guest's_Hirshfeld_moment_muB": 0.17, "charge_correction_eV": 0.05, "shape": "The guest has left its site and is bonded to Ga, as when it changes places with a neighbour.", "atoms": ["P 0.00 0.00 0.00", "Ga -1.14 0.71 -1.98", "Ga 2.29 0.71 0.00", "Ga -1.14 0.71 1.98", "As 0.00 -2.50 0.00", "As -1.15 3.17 -2.00", "As -1.15 3.17 2.00", "As 2.31 3.17 0.00", "As -3.46 -0.10 -2.00", "As -3.46 -0.10 2.00", "As 3.46 -0.10 -2.00", "As 0.00 -0.10 -4.00", "As 3.46 -0.10 2.00", "As 0.00 -0.10 4.00", "As -2.38 -3.41 0.00", "As 1.19 -3.41 -2.07", "As 1.20 -3.41 2.07"]}}, "notes_on_the_results": {"doubts": ["Atoms over two bonds from the defect moved by up to 1.6 Å, so the core has shifted or been rebuilt, and the value holds for one defect in each 16 Å of line."]}, "run_times": ["r²SCAN relaxation of the host alone in the dipole's cell, with a search for lower electronic states, in our DFT code (576 atoms): 49 s on one H100.", "a search of a defect's sites and shapes, with the learned potential PET-MAD, 2 runs (576 atoms): 301 to 536 s each on 16 vCPUs (AMD EPYC).", "r²SCAN relaxation of the defect in the dipole's cell, with a search for lower electronic states, in our DFT code, 49 runs (576 atoms): 45 to 113 s each on one H200.", "r²SCAN relaxation of the defect in the dipole's cell, with a search for lower electronic states, in our DFT code, 33 runs (576 atoms): 49 to 174 s each on one H100.", "relaxations with a learned potential, and not DFT, 11 runs (576 atoms): 7 to 28 s each on one shared H100.", "r²SCAN relaxation of the host after the guest has left, in the dipole's cell, with a search for lower electronic states, in our DFT code, 8 runs (576 atoms): 59 to 89 s each on one H100.", "HSE06 single point of the defect in the dipole's cell, with a search for lower electronic states, in our DFT code (576 atoms): 88 s on one H200.", "HSE06 single point of the host alone in the dipole's cell, with a search for lower electronic states, in our DFT code (576 atoms): 87 s on one H200.", "HSE06 single point of the defect in the dipole's cell, with a search for lower electronic states, in our DFT code, 5 runs (576 atoms): 101 to 114 s each on one H100.", "r²SCAN relaxation of carriers that the clean core traps, in the dipole's cell, with a search for lower electronic states, in our DFT code, 2 runs (576 atoms): 57 to 72 s each on one H200.", "HSE06 single point of carriers that the clean core traps, in the dipole's cell, with a search for lower electronic states, in our DFT code (576 atoms): 92 s on one H200.", "dielectric-dependent r²SCAN hybrid single point of the defect in the dipole's cell, with a search for lower electronic states, in our DFT code (576 atoms): 127 s on one H100.", "dielectric-dependent r²SCAN hybrid single point of the host alone in the dipole's cell, with a search for lower electronic states, in our DFT code (576 atoms): 120 s on one H200.", "r²SCAN relaxation of the host alone in the perfect supercell, with a search for lower electronic states, in our DFT code (576 atoms): 41 s on one H100.", "r²SCAN relaxation of the defect in the perfect supercell, with a search for lower electronic states, in our DFT code, 10 runs (576 atoms): 43 to 135 s each on one H200.", "r²SCAN relaxation of the defect in the perfect supercell, with a search for lower electronic states, in our DFT code, 7 runs (576 atoms): 46 to 129 s each on one H100.", "HSE06 single point of the defect in the perfect supercell, with a search for lower electronic states, in our DFT code, 3 runs (576 atoms): 94 to 111 s each on one H100.", "HSE06 single point of the host alone in the perfect supercell, with a search for lower electronic states, in our DFT code (576 atoms): 87 s on one H200.", "dielectric-dependent r²SCAN hybrid single point of the defect in the perfect supercell, with a search for lower electronic states, in our DFT code (576 atoms): 132 s on one H100.", "dielectric-dependent r²SCAN hybrid single point of the host alone in the perfect supercell, with a search for lower electronic states, in our DFT code (576 atoms): 114 s on one H200."]}